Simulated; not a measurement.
{"material": "amorphous SiO₂/largely crystalline HfO₂ with an oxide layer of 50% Mg and 50% Ti", "family": "dipole layers between amorphous silica and largely crystalline hafnia", "design": {"dopant": "Mg", "codopant": "Ti", "share": 50}, "added_cations_1e14_per_cm2": {"Mg": 3.63, "Ti": 3.63}, "method": "Learned potentials made this structure. NEP89 quenched the two films, and PET-MAD relaxed them, and then, with every mass set to 25 u, melted the middle of the stack at 5000 K, held it at 3200 K for 4.5 ps, cooled it to 1400 K in 9 ps and then to 100 K, and relaxed it. r²SCAN at 500 eV (PAW, Γ point, dipole correction) then relaxed it for up to 12 steps, towards 0.12 eV/Å. Atoms tagged 0 stayed where the potentials put them, and those tagged 2 moved as one body. The undoped stacks' and crystalline oxides' values were calculated beforehand in the DFT code, with the same PAW files. A threshold shift is the vacuum step of a blank, which is the same stack with a layer of HfO₂, less this stack's.", "check_against_measurements": "This method missed its check: for six elements, differences between mean shifts were 0.32 V off, where 0.25 was allowed and predicting no change gives 0.44. That supports a large change's direction, and not its size. The other quantities are unchecked. Measured with Ti alone, in other stacks: about +0.25 V for 1 nm of its oxide (Maeng et al., Applied Physics Letters 96, 082905, 2010).", "limits": "There is no silicon channel, gate metal or fixed charge, and the layer was put at the interface by hand. The potentials have no explicit long-range electrostatics. PET-MAD's energies favour large dipoles more than r²SCAN's do, so it probably exaggerates differences between layers. The slab's free faces can set its gap. The melt's height is fixed by an assumed volume for each oxide, which the added thickness mostly repeats.", "note": "This is one small glass. Its step scatters from glass to glass by 0.6 to 1.2 V, depending on the layer, so only the mean of many is a prediction. A state's shares are as the DFT code divides it among the atoms, and another division would give other shares.", "zero_of_the_shifts": "The blank only adds HfO₂ to HfO₂, which should shift nothing, yet its vacuum step lies 0.26 ± 0.05 V from that of the stack with no layer, for an unknown cause. So the zero of these shifts is unsure by about that much, and those from the blank were mostly more negative than the measured ones. This layer's mean shift is negative from the blank and positive from the stack with no layer, so the calculation doesn't show which way it moves a threshold.", "threshold_shift_of_all_cells_V": {"mean": -0.203, "standard_error": 0.084, "cells": 128, "mean_from_the_stack_with_no_layer": 0.062}, "r2SCAN": {"vacuum_step_hafnia_less_silica_eV": -2.346, "slab_gap_eV": 2.424, "highest_filled_state_shares": {"O": 0.95, "Si": 0.03, "Hf": 0.0, "Mg": 0.02, "Ti": 0.0}, "lowest_empty_state_shares": {"O": 0.19, "Si": 0.0, "Hf": 0.03, "Mg": 0.0, "Ti": 0.78}, "threshold_shift_V": 1.37, "largest_force_left_eV_per_angstrom": 0.092, "dopants": {"Mg": {"effective_coordination_number": 3.8, "oxygen_bond_angstrom": 2.002, "share_of_its_oxygens_on_Si": 0.64, "share_of_its_oxygens_on_Hf": 0.5}, "Ti": {"effective_coordination_number": 4.3, "oxygen_bond_angstrom": 1.86, "share_of_its_oxygens_on_Si": 0.5, "share_of_its_oxygens_on_Hf": 0.5}}, "Si_O_Si_bridges": 38, "oxygens_on_one_Si": 20, "O_O_bonds": 0}, "structure_from_the_learned_potentials": {"cell_angstrom": [10.5, 10.5, 29.0], "elements": "O O O O O O Si O Si Si Si O O O O O Si Si Si O O O O O O Si Si Si O O O Si O O O O Si O O O O Si O O O O Si Si O O Si Si O O Si O O O O O Si Si Si Si O O O Si O O O Si O O Hf O O Hf O Hf O O O Hf O Hf O O O O Hf O Hf Hf Hf Hf O O O O O O Hf O O O Hf O Hf O O O O Hf O O Hf Hf O O O Hf O O Hf O Hf O O O Hf Hf O O O Hf Hf O O O O Hf O O Mg O O O O O Ti O Ti Mg Mg O O Mg Ti O Ti O O O", "tags": "10111001101101000101001001100010000101111001000010001111001111100101010121112212222122111221211121121122211112112222121221122112211122122111222111111111111111111111", "positions_angstrom": [[8.07, 2.531, 10.128], [5.072, 6.774, 6.66], [6.063, 4.323, 9.528], [5.692, 6.163, 14.27], [0.084, 8.214, 12.049], [7.881, 7.636, 6.322], [1.552, 8.604, 6.665], [6.727, 8.449, 11.146], [4.68, 5.161, 9.713], [4.148, 9.952, 6.497], [0.349, 2.213, 17.894], [5.136, 6.615, 10.281], [2.979, 3.093, 6.567], [4.735, 2.517, 12.178], [3.766, 5.393, 8.389], [9.77, 1.144, 8.754], [4.413, 2.364, 6.798], [7.056, 6.113, 15.174], [8.202, 1.289, 9.158], [3.635, 4.438, 10.728], [1.189, 4.68, 8.149], [5.832, 3.13, 6.49], [0.584, 0.409, 12.513], [2.469, 7.542, 7.529], [9.342, 5.638, 5.601], [1.259, 7.106, 11.626], [4.699, 0.934, 11.844], [9.357, 4.074, 6.048], [6.7, 7.83, 8.514], [0.802, 9.751, 7.528], [1.092, 6.624, 10.054], [0.252, 5.694, 9.01], [4.373, 0.968, 5.95], [9.897, 6.681, 8.009], [2.63, 5.498, 6.066], [7.801, 6.246, 10.195], [3.447, 0.871, 8.952], [4.883, 2.042, 15.42], [0.457, 9.895, 10.133], [0.907, 5.802, 12.558], [7.533, 4.289, 12.057], [7.42, 2.819, 6.77], [1.883, 1.278, 8.768], [3.691, 4.679, 13.329], [0.444, 3.66, 5.96], [4.423, 2.023, 8.387], [1.805, 4.212, 6.692], [0.62, 0.262, 8.768], [6.636, 5.251, 16.484], [3.784, 10.035, 8.09], [9.432, 7.019, 6.469], [6.34, 7.835, 6.936], [3.704, 0.22, 12.922], [9.896, 4.667, 10.009], [6.595, 7.279, 10.032], [2.654, 7.788, 11.926], [8.34, 2.939, 5.362], [7.462, 1.465, 7.703], [3.227, 7.038, 14.685], [3.931, 0.625, 10.458], [3.542, 3.62, 12.105], [8.288, 4.022, 13.439], [4.156, 5.671, 14.49], [3.541, 6.37, 7.115], [8.438, 3.956, 7.446], [7.5, 10.45, 9.699], [2.795, 9.296, 5.792], [7.303, 9.943, 11.213], [5.598, 9.187, 6.372], [9.551, 3.248, 18.034], [0.24, 7.899, 5.926], [10.343, 9.75, 11.635], [7.734, 3.112, 21.62], [2.836, 1.146, 17.349], [0.048, 5.106, 18.013], [3.826, 4.943, 19.975], [7.733, 10.113, 21.62], [3.895, 1.358, 22.117], [0.479, 8.489, 16.25], [1.23, 6.607, 23.212], [7.777, 1.36, 23.577], [10.262, 6.609, 21.818], [10.261, 3.109, 21.82], [2.699, 3.096, 19.448], [2.524, 4.858, 23.588], [1.23, 3.107, 23.213], [0.69, 5.667, 16.098], [1.906, 2.061, 14.881], [3.568, 1.424, 20.063], [7.777, 4.86, 23.575], [6.484, 3.107, 23.207], [3.549, 8.304, 19.949], [9.147, 4.858, 22.104], [1.619, 10.36, 16.463], [3.26, 2.752, 16.212], [4.698, 8.61, 18.262], [0.084, 1.358, 23.633], [8.523, 1.235, 19.905], [1.064, 6.993, 18.333], [5.338, 1.357, 23.638], [8.743, 8.371, 19.934], [6.014, 7.085, 18.581], [1.23, 10.107, 23.213], [0.083, 4.859, 23.634], [2.484, 6.611, 21.631], [9.032, 6.541, 17.975], [6.758, 1.944, 15.806], [8.761, 10.055, 11.889], [7.704, 6.42, 19.497], [10.26, 10.107, 21.821], [6.042, 9.85, 19.27], [1.304, 4.82, 19.55], [5.008, 10.108, 21.825], [6.484, 6.606, 23.206], [2.524, 1.361, 23.589], [5.337, 8.356, 23.638], [2.556, 6.478, 19.621], [9.147, 1.358, 22.105], [0.861, 9.7, 18.638], [2.482, 3.112, 21.629], [7.735, 6.612, 21.62], [7.905, 3.104, 19.318], [1.436, 3.399, 17.426], [2.525, 8.36, 23.586], [3.896, 8.357, 22.115], [5.595, 9.256, 16.583], [10.042, 8.464, 18.046], [5.337, 4.857, 23.638], [7.776, 8.359, 23.574], [8.33, 5.457, 14.352], [2.078, 7.19, 16.386], [5.147, 5.146, 17.832], [0.083, 8.356, 23.634], [5.008, 3.108, 21.825], [3.94, 4.837, 15.888], [6.484, 10.106, 23.207], [9.148, 8.358, 22.104], [0.017, 1.063, 16.855], [2.119, 2.822, 12.201], [6.57, 4.678, 19.259], [5.008, 6.607, 21.823], [3.895, 4.857, 22.116], [2.482, 10.114, 21.63], [7.007, 2.361, 17.73], [3.166, 8.773, 13.417], [2.032, 9.964, 14.554], [9.012, 4.858, 19.941], [9.859, 3.773, 13.274], [2.98, 8.899, 17.099], [8.315, 9.577, 17.743], [7.288, 9.241, 16.172], [0.968, 1.858, 19.36], [7.811, 4.39, 10.255], [0.479, 4.046, 11.676], [2.061, 0.159, 19.77], [3.623, 6.585, 17.806], [7.521, 3.028, 14.42], [10.475, 5.425, 14.227], [2.009, 1.036, 13.402], [6.192, 0.346, 11.979], [7.73, 10.057, 19.6], [4.132, 3.424, 18.001], [7.489, 0.21, 15.22], [7.611, 7.6, 15.464]]}, "structure_after_r2SCAN": {"cell_angstrom": [10.5, 10.5, 29.0], "elements": "O O O O O O Si O Si Si Si O O O O O Si Si Si O O O O O O Si Si Si O O O Si O O O O Si O O O O Si O O O O Si Si O O Si Si O O Si O O O O O Si Si Si Si O O O Si O O O Si O O Hf O O Hf O Hf O O O Hf O Hf O O O O Hf O Hf Hf Hf Hf O O O O O O Hf O O O Hf O Hf O O O O Hf O O Hf Hf O O O Hf O O Hf O Hf O O O Hf Hf O O O Hf Hf O O O O Hf O O Mg O O O O O Ti O Ti Mg Mg O O Mg Ti O Ti O O O", "tags": "10111001101101000101001001100010000101111001000010001111001111100101010121112212222122111221211121121122211112112222121221122112211122122111222111111111111111111111", "positions_angstrom": [[8.081, 2.513, 10.152], [5.072, 6.774, 6.66], [6.089, 4.305, 9.461], [5.687, 6.145, 14.206], [0.129, 8.176, 12.054], [7.881, 7.636, 6.322], [1.552, 8.604, 6.665], [6.735, 8.417, 11.136], [4.703, 5.122, 9.687], [4.148, 9.952, 6.497], [0.261, 2.236, 17.86], [5.163, 6.561, 10.29], [2.979, 3.093, 6.567], [4.763, 2.467, 12.209], [3.766, 5.393, 8.389], [9.77, 1.144, 8.754], [4.413, 2.364, 6.798], [7.048, 6.136, 15.115], [8.202, 1.289, 9.158], [3.677, 4.353, 10.702], [1.189, 4.68, 8.149], [5.832, 3.13, 6.49], [0.597, 0.352, 12.518], [2.469, 7.542, 7.529], [9.342, 5.638, 5.601], [1.292, 7.064, 11.608], [4.723, 0.891, 11.837], [9.357, 4.074, 6.048], [6.7, 7.83, 8.514], [0.802, 9.751, 7.528], [1.099, 6.622, 10.037], [0.252, 5.694, 9.01], [4.373, 0.968, 5.95], [9.897, 6.681, 8.009], [2.63, 5.498, 6.066], [7.836, 6.238, 10.158], [3.447, 0.871, 8.952], [4.826, 1.961, 15.421], [0.475, 9.883, 10.131], [0.93, 5.751, 12.522], [7.516, 4.328, 12.013], [7.42, 2.819, 6.77], [1.883, 1.278, 8.768], [3.684, 4.639, 13.298], [0.444, 3.66, 5.96], [4.423, 2.023, 8.387], [1.805, 4.212, 6.692], [0.62, 0.262, 8.768], [6.625, 5.321, 16.449], [3.784, 10.035, 8.09], [9.432, 7.019, 6.469], [6.34, 7.835, 6.936], [3.745, 0.145, 12.914], [9.905, 4.654, 10.007], [6.608, 7.249, 10.018], [2.698, 7.718, 11.901], [8.34, 2.939, 5.362], [7.462, 1.465, 7.703], [3.235, 6.986, 14.684], [3.926, 0.623, 10.462], [3.566, 3.56, 12.092], [8.257, 4.034, 13.39], [4.162, 5.629, 14.453], [3.541, 6.37, 7.115], [8.438, 3.956, 7.446], [7.521, 10.433, 9.688], [2.795, 9.296, 5.792], [7.323, 9.905, 11.19], [5.598, 9.187, 6.372], [9.481, 3.29, 18.006], [0.24, 7.899, 5.926], [10.358, 9.699, 11.62], [7.59, 3.139, 21.589], [2.787, 1.135, 17.392], [-0.003, 5.142, 17.921], [3.716, 4.965, 19.962], [7.589, 10.14, 21.59], [3.751, 1.386, 22.086], [0.406, 8.562, 16.212], [1.086, 6.635, 23.181], [7.633, 1.388, 23.546], [10.118, 6.637, 21.787], [10.117, 3.136, 21.789], [2.611, 3.123, 19.412], [2.38, 4.885, 23.557], [1.086, 3.135, 23.182], [0.659, 5.699, 16.028], [1.879, 1.825, 14.971], [3.482, 1.465, 20.045], [7.633, 4.887, 23.544], [6.34, 3.134, 23.176], [3.475, 8.322, 19.903], [9.003, 4.886, 22.074], [1.573, 10.429, 16.366], [3.233, 2.713, 16.226], [4.629, 8.624, 18.208], [-0.06, 1.385, 23.602], [8.406, 1.258, 19.869], [0.998, 7.024, 18.267], [5.193, 1.384, 23.607], [8.633, 8.392, 19.908], [5.926, 7.09, 18.527], [1.086, 10.134, 23.182], [-0.061, 4.886, 23.603], [2.339, 6.639, 21.6], [8.969, 6.558, 17.95], [6.716, 1.955, 15.742], [8.781, 9.994, 11.875], [7.625, 6.443, 19.453], [10.116, 10.135, 21.79], [5.94, 9.872, 19.227], [1.223, 4.852, 19.472], [4.864, 10.135, 21.794], [6.34, 6.634, 23.175], [2.38, 1.388, 23.558], [5.193, 8.384, 23.607], [2.482, 6.503, 19.569], [9.003, 1.386, 22.074], [0.765, 9.703, 18.651], [2.338, 3.14, 21.599], [7.59, 6.639, 21.589], [7.819, 3.135, 19.266], [1.366, 3.395, 17.364], [2.381, 8.388, 23.556], [3.752, 8.385, 22.084], [5.544, 9.261, 16.532], [9.976, 8.495, 17.994], [5.193, 4.885, 23.607], [7.632, 8.387, 23.544], [8.325, 5.464, 14.312], [2.019, 7.263, 16.327], [5.096, 5.166, 17.758], [-0.061, 8.384, 23.604], [4.864, 3.135, 21.794], [3.991, 4.768, 15.838], [6.34, 10.134, 23.176], [9.004, 8.385, 22.074], [-0.062, 1.069, 16.837], [2.148, 2.753, 12.239], [6.49, 4.7, 19.199], [4.864, 6.634, 21.792], [3.751, 4.885, 22.086], [2.338, 10.141, 21.6], [6.948, 2.414, 17.653], [3.243, 8.688, 13.383], [2.059, 9.826, 14.501], [8.896, 4.88, 19.933], [9.828, 3.743, 13.255], [2.914, 8.94, 17.063], [8.223, 9.586, 17.71], [7.241, 9.26, 16.117], [0.88, 1.888, 19.326], [7.83, 4.386, 10.208], [0.47, 3.994, 11.662], [2.005, 0.188, 19.698], [3.537, 6.587, 17.736], [7.443, 3.07, 14.367], [10.448, 5.429, 14.166], [2.039, 0.924, 13.394], [6.215, 0.308, 11.963], [7.634, 10.072, 19.553], [4.053, 3.446, 17.985], [7.476, 0.236, 15.182], [7.591, 7.633, 15.379]]}, "run_times": ["melt and quench of 2 cells with the learned potential PET-MAD, 64 runs (164 atoms): 3,174 to 5,339 s each on 4 vCPUs (AMD EPYC, Intel Xeon).", "r²SCAN relaxation, 128 runs (164 atoms): 105 to 850 s each on 16 vCPUs (AMD EPYC, Intel Xeon).", "HSE06 single point, 4 runs (164 atoms): 424 to 1,184 s each on 16 vCPUs (AMD EPYC, Intel Xeon)."]}